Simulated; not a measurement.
{"formula": "K2TlNbO4", "space_group": "Fmm2", "property": "Bader charges", "method": {"name": "r²SCAN, with Bader's analysis of the density", "program": "our DFT code", "known_error": "In our tests on over 100 crystals, our DFT code's and VASP's mean charges of an element differed by 0.01 e in the median, and by about 0.3 e at most, in perchlorates, where our DFT code's match a calculation with all the electrons."}, "notes": ["A Bader charge is not an oxidation state: in a salt it's usually smaller, and in an alloy it also counts how the atoms share the space.", "Our own script averages the atoms' charges, and gives any maximum of the density on a bond between two like atoms of a non-metal or metalloid to those atoms.", "The values leave out spin–orbit coupling.", "The remaining notes are on the crystal's structure and ground state.", "In a wide-gap oxide of Ti, V, Nb, Ta, Mo or W, the gap in r²SCAN is typically 0 to 15% below the measured edge of absorption, by our tests.", "With spin–orbit coupling a gap in r²SCAN is usually too narrow, so it needn't be nearer the real one than the gap without."], "values": {"mean_charges_e": {"K": 0.85, "Tl": 0.71, "Nb": 2.62, "O": -1.26}, "mean_basin_volumes_Å3": {"K": 21.6, "Tl": 34.3, "Nb": 12.2, "O": 20.4}}, "structure": {"cell": {"a": 7.421, "b": 8.495, "c": 10.918}, "sites": [["K", "8b", 0.25, 0.25, 0], ["Tl", "4a", 0, 0, 0.2266], ["Nb", "4a", 0, 0, 0.7578], ["O", "8c", 0, 0.1772, 0.6604], ["O", "8d", 0.2064, 0, 0.8566]], "relaxed_in": "r²SCAN", "starting_structure": "a calculated one from the Alexandria database"}, "ground_state": {"method": "r²SCAN", "program": "our DFT code", "energy_above_hull_meV_per_atom": 71, "magnetic_order": "none"}, "run_times": {"this_property": ["Our DFT code, r²SCAN single point with Bader charges (8 atoms, 245 k-points): 26 s on 4 vCPUs (Intel Xeon)."]}}